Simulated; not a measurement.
{"formula": "Ba2Ga7Sn", "space_group": "P-4m2", "property": "phonon-limited electrical resistivity", "method": {"name": "Harmonic phonons and their coupling to the electrons by linear response in PBEsol, with spin–orbit coupling, and then the Boltzmann equation, whose result our own script scales to the converged plasma energy", "program": "dft", "known_error": "In our tests on 16 heavy metals it gave 0.6 to 1.3 times the measured resistivities, and typically 0.85 times."}, "notes": ["The mesh of phonons stands for a supercell 13 Å wide. The electrons' smearing of 0.4 eV, with which the phonons were calculated, can hide a weak charge-density wave. For the sums over the Fermi surface, the phonons and their coupling were interpolated onto a much denser mesh.", "The resistivity that is given without an axis is the inverse of the conductivity's mean over directions, the mean free path is a mean too, and the plasma energy a root mean square.", "In our tests on 19 superconductors, which were without spin–orbit coupling, λ in PBEsol missed the value inferred from experiment by a factor of 1.4 on average.", "It's in PBEsol since we don't run r²SCAN's linear response with spin–orbit coupling.", "The remaining notes are on the crystal's structure and ground state.", "r²SCAN puts grey tin, the reference for Sn, about 0.1 eV per atom too far below white tin, the metal (against the real difference in Mehl et al., arXiv:2010.07168). So a metal's formation energy can be about 0.1 eV too high for each Sn atom, as our fit to measured intermetallics also finds, with a wide scatter. That changes its energy above the hull only where elemental Sn is a competing phase."], "caution": "Some of these results are doubtful; see the notes after them.", "structure": {"cell": {"a": 4.683, "c": 10.743}, "sites": [["Ba", "2g", 0, 0.5, 0.2402], ["Ga", "1a", 0, 0, 0], ["Ga", "1b", 0.5, 0.5, 0], ["Ga", "1c", 0.5, 0.5, 0.5], ["Ga", "2g", 0, 0.5, 0.6385], ["Ga", "2g", 0, 0.5, 0.8787], ["Sn", "1d", 0, 0, 0.5]], "relaxed_in": "r²SCAN", "starting_structure": "a calculated one from the Alexandria database"}, "values": {"resistivity_300K_microohm_cm": 19, "resistivity_by_axis_300K_microohm_cm": {"a": 14, "c": 71}, "resistivity_rise_300K_percent_per_K": 0.35, "resistivity_77K_microohm_cm": 3.8, "resistivity_of_8nm_wire_along_best_of_three_axes_300K_microohm_cm": 30, "current_weighted_mean_free_path_300K_nm": 9.7, "drude_lifetime_300K_fs": 9.9, "electronic_thermal_conductivity_by_wiedemann_franz_300K_W_per_m_K": 38, "plasma_energy_eV": 5.1, "plasma_energy_by_axis_eV": {"a": 5.9, "c": 2.6}, "root_mean_square_fermi_speed_1e6_m_per_s": 0.92, "states_of_both_spins_at_fermi_level_per_eV_per_atom": 0.27, "electron_phonon_coupling_lambda": 0.4, "transport_electron_phonon_coupling": 0.41, "phonon_energy_below_which_half_of_the_transport_coupling_lies_meV": 10, "phonon_energy_below_which_half_of_the_resistivity_at_77K_lies_meV": 9.2}, "ground_state": {"method": "r²SCAN", "program": "dft", "energy_above_hull_meV_per_atom": 18, "magnetic_order": "none"}, "notes_on_the_results": {"notes": ["The values aren't for the structure given, but for the one to which it relaxes again in PBEsol without spin–orbit coupling, where its volume is 2.9% smaller.", "In μΩ cm, the resistivity is 1207 times the transport coupling, λ_tr, over the square of the plasma energy in eV, times 0.98 for how fully 300 K excites the phonons, and times 1.01 for the rest: the current favours the states that scatter least, and the bands change within kT of the Fermi level. The rise with temperature and the value at 77 K are by Ziman's formula, which at 77 K lay 10 to 80% above the full Boltzmann equation in our tests.", "The wire is a square one along a, the best of three directions at right angles, whose walls scatter every electron diffusely. Wires in other directions may differ: in our two tests on cubic metals, they gave up to 7% more in NiAl, and about twice as much in ReO₃.", "The mean free path isn't scaled to the converged plasma energy, and its convergence with the mesh for the Fermi surface wasn't checked. With an eighth of the points on the mesh for the Fermi surface, the resistivity comes out 1% lower, and the wire's differs by 1%. The full mesh's density of states is within 3% of the converged one. The phonons' own mesh wasn't refined. At q = (0, 0, 0.5), q = (0.5, 0, 0.5) and q = (0.5, 0.5, 0.5) in the reciprocal axes of the cell that is given, where a distortion would double the primitive cell, the phonons are merely interpolated, so an instability there could be missed."]}, "run_times": {"this_property": ["PBEsol single point, 2 runs (10 atoms): 9 s (75 k-points) and 28 s (384 k-points) on 4 vCPUs (Intel Xeon).", "PBEsol relaxation (10 atoms, 192 k-points, 6 steps): 35 s on 4 vCPUs (Intel Xeon).", "PBEsol+SOC DFPT electron–phonon coupling with its ground state, Boltzmann resistivity and Eliashberg equations (10 atoms, 216 k-points, 8-point q-mesh, 4,096-point fine k- and q-mesh): 4.2 h on 60 vCPUs (Intel Xeon).", "Together these used 254 vCPU-hours."]}}